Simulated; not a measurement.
{"formula": "Ga2SiTe", "space_group": "I-42d", "property": "band gap", "method": {"name": "HSE06, without phonons or spin–orbit coupling, but for the values that name the coupling", "program": "dft", "known_error": "In our tests on 150 semiconductors to which it gave 1 to 4 eV, HSE06 missed the measured gap by 0.3 eV on average, and was up to about 1 eV too narrow in ionic ones."}, "notes": ["HSE06's band edges were sought on its k-mesh, at points where the ground state's bands lie at or near their edges, and where its own levels pointed to a narrower gap. So a place that symmetry doesn't fix is usually taken from those bands, and is only rough.", "The change that spin–orbit coupling makes to the gap is from HSE06 made self-consistent with it.", "In our tests on 16 gaps under 4 eV, HSE06 with the coupling was 0.2 eV narrower than measured on average, and it can be 1 eV narrower in an ionic crystal.", "Coordinates of k are in the reciprocal axes of the conventional cell."], "structure": {"cell": {"a": 5.884, "c": 11.782}, "sites": [["Ga", "8d", 0.2003, 0.25, 0.125], ["Si", "4a", 0, 0, 0], ["Te", "4b", 0, 0, 0.5]], "relaxed_in": "r²SCAN+rVV10", "starting_structure": "a calculated one from the Alexandria database"}, "values": {"band_gap_eV": 1.42, "gap_type": "indirect", "valence_top_at": "Γ", "conduction_bottom_at": "near k = (0, 0, 0.9)", "least_direct_gap_eV": 1.55, "least_direct_gap_at": "near k = (0, 0, 0.09)", "band_gap_with_spin_orbit_eV": 1.26, "least_direct_gap_with_spin_orbit_eV": 1.39}, "ground_state": {"method": "r²SCAN+rVV10", "program": "dft", "energy_above_hull_meV_per_atom": 28, "band_gap_eV": 1.04, "band_gap_with_spin_orbit_eV": 0.9, "magnetic_order": "none"}, "run_times": {"this_property": ["HSE06 single point with band energies, 2 runs (8 atoms): 14 s (16 k-points, bands at 2 k-points) and 36 s (75 k-points, bands at 4 k-points) on 16 vCPUs (AMD EPYC).", "HSE06+SOC single point with band energies (8 atoms, 16 k-points, bands at 2 k-points): 69 s on 16 vCPUs (AMD EPYC).", "Together these used 32 vCPU-minutes."]}}